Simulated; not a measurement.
{"formula": "NiGeAsO6", "space_group": "P-31c", "property": "orbital make-up of the electronic states", "method": {"name": "r²SCAN+U (U = 2.4 eV on Ni), with Löwdin's projections of the states", "program": "our DFT code", "known_error": "In our tests on eleven compounds of Cr to Ni, VASP's U, which acts on other orbitals than our DFT code's, gave the d states 1 to 9 points more of the valence edge, in one made the lowest empty state another band's, and moved the d states' centre up by up to 0.4 eV and the anion's p down by up to 0.6 in the five where those were compared, while another choice of orbitals often changes a share by 10 to 60% of itself."}, "notes": ["Our DFT code projects the states on free atoms' orbitals, made orthogonal by Löwdin's method, and our own script averages over energy, so counts and shares are approximate.", "A shell's centre is the mean energy of the middle 80% of its filled states, over all its element's atoms, and its marks are the means around their 10% and 90% points. Its count includes its share of the bonds, so a formally empty shell has one too.", "What a shell has below the lowest energy that is counted, as in the 2s bands of N, O and F, is left out, so its count can be short.", "Energies are from the Fermi level, and states are counted down to −12 eV, or −17 for Ge 4s and As 4s. A shell may have gaps between its marks, so its centre is a mean and needn't be a level. Weight in a distant band can pull a mark far out, and the centre too.", "The U lowers the filled states of the shell that it acts on and raises the empty ones, so these figures depend on its size.", "Densities of states are of both spins, and are converged to about 5%, except beside narrow peaks and in dips. Those at the Fermi level are averaged over about 0.1 eV, so beside a steep edge they take in its tail.", "The rest of the states lies in shells that aren't named, such as most elements' outer s, or in no orbital, as between the atoms. Most metals' empty p shells aren't projected on, so their neighbours' counts and shares take in part of that weight.", "The remaining notes are on the crystal's structure and ground state.", "r²SCAN+U can choose the wrong magnetic order, or give one to a crystal that really has none."], "caution": "The crystal's structure or ground state is in some doubt; see the notes after the results.", "structure": {"cell": {"a": 4.842, "c": 8.59}, "sites": [["Ni", "2b", 0, 0, 0], ["Ge", "2c", "1/3", "2/3", 0.25], ["As", "2d", "2/3", "1/3", 0.25], ["O", "12i", 0.0086, 0.3585, 0.6338]], "relaxed_in": "r²SCAN+U (U = 2.4 eV on Ni)", "starting_structure": "a calculated one from the Alexandria database"}, "values": {"filled_shells": {"Ni 3d": {"electrons_per_atom": 8.1, "centre_eV": -2.78, "lower_mark_eV": -5.3, "upper_mark_eV": -1.0}, "Ge 4s": {"electrons_per_atom": 0.6, "centre_eV": -7.95, "lower_mark_eV": -10.2, "upper_mark_eV": -5.7}, "Ge 4p": {"electrons_per_atom": 0.9, "centre_eV": -4.92, "lower_mark_eV": -6.7, "upper_mark_eV": -2.6}, "As 4s": {"electrons_per_atom": 0.7, "centre_eV": -9.77, "lower_mark_eV": -10.4, "upper_mark_eV": -7.3}, "As 4p": {"electrons_per_atom": 1.1, "centre_eV": -5.71, "lower_mark_eV": -6.8, "upper_mark_eV": -3.3}, "O 2p": {"electrons_per_atom": 4.9, "centre_eV": -3.13, "lower_mark_eV": -6.9, "upper_mark_eV": -0.7}}, "states_at_the_fermi_level_per_eV_per_atom": 0.3, "mean_states_per_eV_per_atom_in_ranges_from_the_fermi_level": {"−1.5 to 0 eV": 0.71, "−0.3 to 0 eV": 0.31, "0 to 0.3 eV": 0.31, "0 to 1.5 eV": 0.074}, "shares_at_the_fermi_level_percent": {"O 2p": 90, "Ni 3d": 8, "the rest": 1}, "states_at_the_fermi_level_per_eV_per_atom_of_its_element": {"Ni 3d": 0.23, "Ge 4s": 0.0, "Ge 4p": 0.005, "As 4s": 0.0, "As 4p": 0.003, "O 2p": 0.41}}, "ground_state": {"method": "r²SCAN+U", "program": "our DFT code", "energy_above_hull_meV_per_atom": 121, "magnetic_order": "ferromagnetic"}, "notes_on_the_results": {"notes": ["Within 1.5 eV of the Fermi level the density of states, per eV and atom and averaged over about 0.1 eV, is highest (1.13) at −1.35 eV. Within 1.5 eV of the Fermi level it is lowest (0.000) at the upper end of that range.", "The remaining notes are on the crystal's structure and ground state.", "The Ni ions lie on a symmetry axis and, by a rough count from the net moment, may have their d level partly filled. Uniform strains that split it led to no clearly lower state, but no run started from a Jahn–Teller distortion that alternates from ion to ion. So r²SCAN+U could have missed a gap that needs such a distortion, or an order of the orbitals or charges.", "The electrons with a U may settle in several states, and this is the lowest that a search found in this cell.", "The crystal comes out as a metal with its U, which suits insulators: a U favours moments, and an order of charges or orbitals that would open a gap can be missed."]}, "run_times": {"this_property": ["Our DFT code, r²SCAN+U single point with density of states (18 atoms, 324 k-points, 2,048-point k-mesh for the density of states, spin-polarised): 53 s on 16 vCPUs (AMD EPYC)."]}}